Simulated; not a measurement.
{"formula": "Sr2Ru3O10", "space_group": "P-1", "property": "effective masses", "method": {"name": "r²SCAN without spin–orbit coupling or phonons, as the bare bands' conductivity masses, averaged over each edge's carriers at 300 K", "program": "The DFT code and BoltzTraP2 26.3.1", "known_error": "We have no test on magnets or on bands as narrow as its electrons', whose masses depend strongly on the functional, and whose real carriers often hop as small polarons."}, "notes": ["A carrier's mass is the harmonic mean over directions.", "The distance to the next band is the least at one k-point, among the states within 0.1 eV of the edge.", "The moments are held in their order, which a real crystal may have lost at 300 K. Another order, even of nearly the same energy, can halve or double a heavy mass.", "Values are capped at 50 mₑ. A heavier mass is only rough, and the interpolation's noise can make it far too light.", "The remaining notes are on the crystal's structure and ground state.", "r²SCAN can choose the wrong magnetic order, or give one to a crystal that really has none."], "caution": "Some of these results are doubtful; see the notes after them.", "structure": {"cell": {"a": 5.873, "b": 6.193, "c": 6.404, "alpha": 75.56, "beta": 89.77, "gamma": 62.87}, "sites": [["Sr", "2i", 0.3208, 0.3408, 0.8522], ["Ru", "1a", 0, 0, 0], ["Ru", "2i", 0.2526, 0.9964, 0.5002], ["O", "2i", 0.1112, 0.7607, 0.5566], ["O", "2i", 0.1434, 0.6638, 0.0792], ["O", "2i", 0.259, 0.9994, 0.1972], ["O", "2i", 0.2714, 0.974, 0.8086], ["O", "2i", 0.3807, 0.2419, 0.4621]], "relaxed_in": "r²SCAN", "starting_structure": "a calculated one from the Materials Project"}, "values": {"electron_mass_mₑ": 4.6, "electron_masses_by_direction_mₑ": {"at 39° from the normal to the bc plane": 2.1, "at 23° from the normal to the ac plane": 9.0, "at 45° from a": 17}, "electron_density_of_states_mass_mₑ": 6.2, "effective_density_of_conduction_states_at_300_K_per_cm3": 3.9e+20, "distance_to_the_next_conduction_band_of_its_spin_eV": 0.01, "hole_mass_mₑ": 2.9, "hole_masses_by_direction_mₑ": {"at 3° from c": 1.4, "at 3° from a": 3.3, "normal to the ac plane": "over 50"}, "hole_density_of_states_mass_mₑ": 6.4, "effective_density_of_valence_states_at_300_K_per_cm3": 4e+20, "distance_to_the_next_valence_band_of_its_spin_eV": 0.17}, "ground_state": {"method": "r²SCAN", "program": "dft", "energy_above_hull_meV_per_atom": 80, "magnetic_order": "antiferromagnetic"}, "notes_on_the_results": {"notes": ["Holes: 1.39 mₑ at 3° from c, 3.28 at 3° from a and 74 normal to the ac plane, with a harmonic mean of 2.89. Their density-of-states mass, with all bands and valleys, is 6.39 mₑ. At the edge's own wavevector, the next band of its spin lies 0.29 eV lower. Among the states within 0.1 eV of the edge, that vertical distance falls to about 0.17 eV.", "The gap of these bands, 0.36 eV, is well under HSE06's, 1.50, but HSE06 can overstate the gaps of such compounds, so either may be the nearer.", "The real crystal may be a metal, without these band edges.", "The magnetic cell is twice as large as the crystal's primitive cell. That folds the bands, so the next band can be the same one, brought from another wavevector.", "The remaining notes are on the crystal's structure and ground state.", "The crystal's relaxation began in space group C2/m with 15 atoms in the primitive cell, and didn't keep that symmetry.", "Without a U, the gap in r²SCAN of a compound with moments on an open d shell can be several times too narrow.", "The ground state leaves out spin–orbit coupling, which is strong on Ru, and can change or remove the moments, and with them the order and any gap."]}, "run_times": {"this_property": ["r²SCAN single point with band energies, 6 runs (30 atoms, 100 k-points, spin-polarised): from 47 s (bands at 1 k-point) to 2.3 min (bands at 305 k-points) on 16 vCPUs, summing to 11 min.", "BoltzTraP2, band interpolation and Boltzmann transport (30 atoms, 18 bands, 601 irreducible k-points): 11 s on 4 vCPUs (AMD EPYC).", "Together these used 3.0 vCPU-hours."]}}